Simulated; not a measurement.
{"formula": "La4BiNS2", "space_group": "Cmcm", "property": "Bader charges", "method": {"name": "r²SCAN+rVV10, with Bader's analysis of the density", "program": "our DFT code", "known_error": "In our tests on over 100 crystals, our DFT code's and VASP's mean charges of an element differed by 0.01 e in the median, and by about 0.3 e at most, in perchlorates, where our DFT code's match a calculation with all the electrons."}, "notes": ["Sites are numbered by element in the order of the structure's list, and are given only where an element's atoms differ by 0.05 e or more.", "A Bader charge is not an oxidation state: in a salt it's usually smaller, and in an alloy it also counts how the atoms share the space.", "Our own script averages the atoms' charges, and gives any maximum of the density on a bond between two like atoms of a non-metal or metalloid to those atoms.", "Electrons between the atoms, as in an electride, count as an atom's unless the density has a maximum there.", "The values leave out spin–orbit coupling."], "values": {"mean_charges_e": {"La": 1.62, "Bi": -1.69, "N": -1.7, "S": -1.54}, "charges_of_unlike_sites_e": {"La1": 1.54, "La2": 1.73, "La3": 1.6}, "mean_basin_volumes_Å3": {"La": 23.8, "Bi": 48.5, "N": 16.2, "S": 29.6}}, "structure": {"cell": {"a": 4.251, "b": 14.237, "c": 14.487}, "sites": [["La", "4a", 0, 0, 0], ["La", "4c", 0, 0.4234, 0.25], ["La", "8f", 0, 0.26, 0.6238], ["Bi", "4c", 0, 0.1049, 0.25], ["N", "4c", 0, 0.8366, 0.25], ["S", "8f", 0, 0.3692, 0.0547]], "relaxed_in": "r²SCAN+rVV10", "starting_structure": "a calculated one from the Alexandria database"}, "ground_state": {"method": "r²SCAN+rVV10", "program": "our DFT code", "energy_above_hull_meV_per_atom": 86, "magnetic_order": "none"}, "run_times": {"this_property": ["Our DFT code, r²SCAN+rVV10 single point with Bader charges (16 atoms, 240 k-points): 33 s on 16 vCPUs (Intel Xeon)."]}}